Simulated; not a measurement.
{"formula": "Y3ScPd2", "space_group": "Immm", "property": "plasma frequency and Fermi velocity", "method": {"name": "r²SCAN", "program": "The DFT code and BoltzTraP2 26.3.1", "known_error": "In our tests on 28 metals, its plasma frequencies missed the measured ones by 13% in the median and were mostly too high, most of all in the magnets Fe and FeSn, at 1.7 and 2.6 times the measured."}, "notes": ["BoltzTraP2 interpolated the bands from 598 irreducible k-points. The sums over the Fermi surface are at 300 K, without spin–orbit coupling. The plasma frequency is Drude's, unscreened. All electrons are taken to have one mean free path λ, which isn't calculated. Correlations that make electrons heavier are left out."], "caution": "The crystal's structure or ground state is in some doubt; see the notes after the results.", "structure": {"cell": {"a": 4.225, "b": 4.855, "c": 14.442}, "sites": [["Y", "2a", 0, 0, 0], ["Y", "4j", 0.5, 0, 0.1855], ["Sc", "2c", 0.5, 0.5, 0], ["Pd", "4j", 0.5, 0, 0.3764]], "relaxed_in": "r²SCAN", "starting_structure": "a calculated one from the Alexandria database"}, "values": {"plasma_frequency_eV": 2.9, "rms_fermi_velocity_1e5_m_per_s": 2.51, "resistivity_times_mean_free_path_1e-16_ohm_m2": 16.2, "lowest_plasma_frequency_eV": 1.79, "highest_plasma_frequency_eV": 3.43, "resistivity_times_mean_free_path_along_best_axis_1e-16_ohm_m2": 12.3, "resistivity_times_mean_free_path_along_worst_axis_1e-16_ohm_m2": 39.0}, "ground_state": {"method": "r²SCAN", "program": "dft", "energy_above_hull_meV_per_atom": 102, "magnetic_order": "none"}, "notes_on_the_results": {"notes": ["The plasma frequency is 3.43 eV along a, 3.19 along b and 1.79 along c, with a root mean square of 2.90. On their own k-mesh, these sums have 1.26 states per eV and atom at the Fermi level.", "The resistivity times λ is 12.3 × 10⁻¹⁶ Ω m² along a, 12.8 along b and 39.0 along c, with a harmonic mean of 16.2.", "The remaining notes are on the crystal's structure and ground state.", "Started from a learned potential's guess instead, DFT relaxes the crystal into another form, with space group Immm and 24.43 Å³ per atom, which is 20 meV per atom lower, and which the energy above the hull doesn't count."]}, "run_times": {"this_property": ["r²SCAN single point with band energies (6 atoms, 288 k-points, bands at 93 k-points): 21 s on 4 vCPUs (Intel Xeon).", "r²SCAN single point with band energies, 4 runs (6 atoms, 288 k-points): from 5 s to 21 s (both of those: bands at 320 k-points) on 16 vCPUs, summing to 56 s.", "BoltzTraP2, band interpolation and Boltzmann transport, 3 runs (6 atoms, 5 bands): from 5 s (93 irreducible k-points) to 7 s (598 irreducible k-points) on 4 vCPUs (AMD EPYC), summing to 18 s.", "Together these used 18 vCPU-minutes."]}}